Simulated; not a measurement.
{"formula": "NH6AsO4", "space_group": "I-42d", "property": "relaxed structure and ground state", "method": {"name": "r²SCAN0", "program": "dft", "in_general": "The crystal is relaxed with density functional theory in a plane-wave PAW code, using r²SCAN0, a hybrid of r²SCAN with a quarter of exact exchange, with spin. DFT starts from a learned potential's guess (PET-MAD or PET-OMat) where that lies near the starting structure, and from the starting structure too where the guess goes far. A few collinear magnetic orders are tried wherever a moment survives, and the relaxation keeps the starting symmetry unless such an order lowers it. All this is at 0 K, for perfectly ordered crystals, without zero-point energy, spin–orbit coupling, a Hubbard U or long-range dispersion forces. Here r²SCAN relaxes each crystal first and searches its magnetic orders. r²SCAN0 then relaxes it again on a coarser k-mesh, and its energy is corrected to the usual mesh by the change that r²SCAN shows between the two. In HSE06, where we tested it, that leaves an error of about 2 meV per atom in an insulator, and up to 20 in a metal. Where both functionals give a crystal no moments and a gap of over 0.15 eV, and r²SCAN shows that the coarser mesh displaces its structure, that is corrected in the same way.", "caveats": ["In the real crystal, the H of each of the shortest hydrogen bonds lies in one of two places at random. Here it lies midway between them."]}, "values": {"volume_Å3_per_atom": 9.25, "density_g_per_cm3": 2.38, "formation_energy_eV_per_atom": -0.946, "band_gap_eV": 7.56, "least_direct_gap_eV": 7.66, "magnetic_order": "none"}, "structure": {"cell": {"a": 7.533, "c": 7.821}, "sites": [["N", "4a", 0, 0, 0], ["H", "8d", 0.3452, 0.25, 0.125], ["H", "16e", 0.0198, 0.6104, 0.3238], ["As", "4b", 0, 0, 0.5], ["O", "16e", 0.0918, 0.6594, 0.8702]], "relaxed_in": "r²SCAN0", "starting_structure": "a calculated one from the Materials Project", "before_relaxation": {"space_group": "I-42d", "cell": {"a": 7.633, "c": 8.01}, "sites": [["N", "4a", 0, 0, 0], ["H", "8d", 0.3428, 0.25, 0.125], ["H", "16e", 0.0155, 0.6114, 0.323], ["As", "4b", 0, 0, 0.5], ["O", "16e", 0.0913, 0.6644, 0.8693]]}}, "notes_on_the_results": {"notes": ["Relaxed NH₆AsO₄: space group I-42d, 24 atoms in the primitive cell, 9.25 Å³ per atom, 2.38 g/cm³", "Neighbours: N has 4 H at 1.02 Å. H1 has 2 O at 1.19 Å (177° apart). H2 has 1 N at 1.02 Å, and faces 1 O at 1.87 Å (N–H···O 158°). As has 4 O at 1.67 Å [AsO₄ tetrahedron]. O has 1 H at 1.19 Å and 1 As at 1.67 Å.", "Formation energy: −0.946 eV per atom, from N₂ molecules, H₂ molecules, grey As (space group R-3m) and O₂ molecules.", "Magnetism: no moments.", "r²SCAN had relaxed the crystal to 9.34 Å³ per atom.", "Band gap (r²SCAN0): 7.56 eV, indirect, from a point near k = (0.33, 0.33, 0) to Γ. The least direct gap is 7.66 eV, at Γ. On this structure r²SCAN's gap is 5.24 eV, and its least direct gap is 5.35 eV. Here k is in the reciprocal axes of the conventional cell."]}, "run_times": {"this_calculation": ["r²SCAN single point, 3 runs (24 atoms): from 5 s (16 k-points) to 18 s (45 k-points, spin-polarised) on 4 vCPUs (AMD EPYC), summing to 33 s.", "r²SCAN relaxation (24 atoms, 45 k-points, 8 steps): 37 s on 4 vCPUs (AMD EPYC).", "r²SCAN relaxation (24 atoms, 192 k-points, 2 steps): 11 s on 16 vCPUs (AMD EPYC).", "r²SCAN0 relaxation (24 atoms, 16 k-points, 6 steps): 2.1 min on 16 vCPUs (AMD EPYC).", "r²SCAN single point with band energies, 2 runs (24 atoms, 45 k-points): 8 s (bands at 14 k-points) and 13 s (bands at 37 k-points) on 4 vCPUs (AMD EPYC).", "r²SCAN0 single point with band energies (24 atoms, 3×3×3 k-mesh, bands at 1 k-point): 18 s on 16 vCPUs (AMD EPYC).", "Together these used 47 vCPU-minutes."]}}